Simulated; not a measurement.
{"formula": "Cs3Ag2CaBr9", "space_group": "P-3m1", "property": "orbital make-up of the electronic states", "method": {"name": "r²SCAN+rVV10, with Löwdin's projections of the states", "program": "our DFT code", "known_error": "In our tests on 61 crystals, our DFT code and VASP agreed within 0.05 eV on a centre and 1 point on a share nine times in ten, but another choice of orbitals often changes a share by 10 to 60% of itself, and typically moves a centre by 0.1 eV, or by 0.3 for an early metal's d and 0.7 for a metal's p."}, "notes": ["Our DFT code projects the states on free atoms' orbitals, made orthogonal by Löwdin's method, and our own script averages over energy, so counts and shares are approximate.", "A shell's centre is the mean energy of the middle 80% of its filled states, over all its element's atoms, and its marks are the means around their 10% and 90% points. Its count includes its share of the bonds, so a formally empty shell has one too.", "Energies are from the Fermi level, and states are counted down to −12 eV, or −17 for Cs 5p and Br 4p. A shell may have gaps between its marks, so its centre is a mean and needn't be a level. Weight in a distant band can pull a mark far out, and the centre too.", "Densities of states are of both spins, and are converged to about 5%, except beside narrow peaks and in dips. Those at the Fermi level are averaged over about 0.1 eV, so beside a steep edge they take in its tail.", "The empty d shell of Cs isn't projected on, though those of Ca, Sr and Ba are. So the other atoms' figures take in part of that weight, and can read up to about a fifth higher than they would beside one of those three.", "The rest of the states lies in shells that aren't named, such as most elements' outer s, or in no orbital, as between the atoms. Most metals' empty p shells aren't projected on, so their neighbours' counts and shares take in part of that weight.", "The empty d shell of Ca is projected on for the shares, and not for the counts.", "The d shell of Ca is wide enough to take in part of the neighbours' states, so its weight at the Fermi level can be too high.", "These states are calculated without spin–orbit coupling, which would split Br 4p and Cs 5p."], "caution": "The crystal's structure or ground state is in some doubt; see the notes after the results.", "values": {"filled_shells": {"Cs 5p": {"electrons_per_atom": 6.0, "centre_eV": -7.09, "lower_mark_eV": -7.2, "upper_mark_eV": -7.0}, "Ag 4d": {"electrons_per_atom": 9.6, "centre_eV": -3.68, "lower_mark_eV": -4.7, "upper_mark_eV": -1.5}, "Br 4p": {"electrons_per_atom": 5.6, "centre_eV": -1.84, "lower_mark_eV": -3.9, "upper_mark_eV": -0.8}}, "states_at_the_fermi_level_per_eV_per_atom": 0.27, "mean_states_per_eV_per_atom_in_ranges_from_the_fermi_level": {"−1.5 to 0 eV": 1.07, "−0.3 to 0 eV": 0.15, "0 to 0.3 eV": 0.44, "0 to 1.5 eV": 0.089}, "shares_at_the_fermi_level_percent": {"Br 4p": 67, "Ag 4d": 28, "Ca 3d": 2, "the rest": 3}, "states_at_the_fermi_level_per_eV_per_atom_of_its_element": {"Ag 4d": 0.57, "Ca 3d": 0.077, "Br 4p": 0.31}}, "structure": {"cell": {"a": 7.722, "c": 9.514}, "sites": [["Cs", "1a", 0, 0, 0], ["Cs", "2d", "1/3", "2/3", 0.3352], ["Ag", "2d", "1/3", "2/3", 0.8437], ["Ca", "1b", 0, 0, 0.5], ["Br", "3e", 0.5, 0, 0], ["Br", "6i", 0.1702, 0.8298, 0.6748]], "relaxed_in": "r²SCAN+rVV10", "starting_structure": "a calculated one from the Alexandria database"}, "ground_state": {"method": "r²SCAN+rVV10", "program": "our DFT code", "energy_above_hull_meV_per_atom": 40, "magnetic_order": "none"}, "notes_on_the_results": {"notes": ["Within 1.5 eV of the Fermi level the density of states, per eV and atom and averaged over about 0.1 eV, is highest (2.31) at −1.40 eV. It stays above half of that from −2.18 to −0.73 eV, which reaches beyond those 1.5 eV. Within 1.5 eV of the Fermi level it is lowest (0.000) at the upper end of that range.", "The remaining notes are on the crystal's structure and ground state.", "The ground state's Fermi level lies about 0.2 eV below a gap of about 3.2 eV, with 2 holes between them for every 15 atoms.", "By the formula's charges, there are holes on its Ag or its anions, which r²SCAN+rVV10 may spread too far. So the real crystal may have moments or a gap, as most other salts with such holes do in our calculations."]}, "run_times": {"this_property": ["Our DFT code, r²SCAN+rVV10 single point with density of states, 2 runs (15 atoms, 144 k-points, 700-point k-mesh for the density of states): 45 to 55 s each on 16 vCPUs (Intel Xeon).", "Of these, the runs added for the analysis of the shells (methods run: r²SCAN+rVV10) used 12 vCPU-minutes.", "Of these, the runs added for the analysis of the Fermi level (methods run: r²SCAN+rVV10) used 15 vCPU-minutes.", "A calculation may also rest on runs that weren't added for it."]}}